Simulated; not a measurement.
{"material": "amorphous Ta₀.₉Er₀.₁O₂.₄ on GaN", "family": "amorphous insulators on GaN and silicon carbide", "design": {"channel": "GaN", "host": "Ta", "guest": "Er", "share": 0.1, "nitrogen": 0}, "what": "one cell of amorphous Ta₀.₉Er₀.₁O₂.₄", "formula": "Er3Ta27O72", "method": "Quenched from the melt with the learned potential PET-MAD, which also gave the vibrations, and relaxed with its cell in r²SCAN (our DFT code). The gap with vibrations is from one snapshot, so its difference from the gap at rest is noisy. A gap is at Γ. It passes over one filled level for every 20 anions, and up to as many empty ones that are spread over fewer than ten atoms. The optical permittivity is from r²SCAN in VASP.", "check_against_measurements": {"summary": "Barriers for holes were compared with 18 photoemission values from three groups, mostly of simple oxides on GaN. A change of insulator within one group's values was 0.63 eV off, against 1.03 eV for predicting no change, but among the metal oxides alone it was hardly better than predicting no change. Barriers for electrons failed the same check (1.6 eV off, no better than no change), and oxynitrides, the interface's own dipole and the other properties are unchecked.", "properties": {"barrier for holes": {"bar": "missed, with an error in a change of 0.63 eV, where 0.5 was allowed and predicting no change gives 1.03", "least_change_taken_as_resolved": "0.65 eV"}}, "failed": {"barrier for electrons": "an error in a change of 1.63 eV, against a bar of 0.50 and 1.60 for predicting no change"}}, "known_limit": "Against 12 measured cases on GaN and SiC, ten of this method's conduction edges were within about 0.8 eV, as often high as low. MgO's was about 3 eV too low, and that of an oxide of Al and Ti 1.5 eV too high. So a change in the barrier for electrons between insulators was no better than predicting none. Where our DFT code holds a lanthanide's 4f shell in the core, it uses pslibrary's PAW files with an added f projector. That projector was set by agreement with VASP, so a repeat in VASP isn't wholly independent.", "caveats": ["The learned potential treated Er as Y. DFT has Er with its 4f shell in the core, so the edges leave out any 4f levels.", "By our own rule, a cell is partly crystallised if its cations' strongest Bragg peak is over half a perfect crystal's. Glassy ones have 0.15 to 0.4 of it, and some lie between.", "The hybrid's gaps of these glasses can miss those of real films by about 2 eV either way. Silica's is 9.9 eV against a measured 8.9 (Afanas'ev and Stesmans, 2000), and MgO's barriers on GaN are 2.3 eV for holes and 0.1 for electrons, against a measured 1.2 and 2.8 (Supardan and colleagues, 2019)."], "quench_ps": 13.8, "partly_crystallised": false, "density_g_cm3": 7.622, "optical_permittivity_zz": 4.169, "gap_ev": {"r2scan": 3.896, "hse06": 4.957, "dielectric_dependent_pbe0": 5.628, "dielectric_dependent_pbe0_with_vibrations": 5.521}, "cations": {"Er": {"anions_around": 8.333, "median_bond_angstrom": 2.393}, "Ta": {"anions_around": 5.778, "median_bond_angstrom": 1.958}}, "largest_force_left_ev_angstrom": 0.029, "structure_from_learned_potential": {"lattice_angstrom": [[11.252, 0.0, 0.0], [0.0, 11.252, 0.0], [0.0, 0.0, 11.252]], "sites_fractional": [["O", 0.4864, 0.5397, 0.3118], ["O", 0.1965, 0.8633, 0.5173], ["O", 0.2672, 0.4147, 0.2968], ["O", 0.7706, 0.6432, 0.424], ["Ta", 0.9542, 0.9597, 0.7714], ["O", 0.2838, 0.0461, 0.6821], ["O", 0.4502, 0.3969, 0.8467], ["O", 0.4102, 0.0564, 0.1767], ["O", 0.9116, 0.4721, 0.7796], ["Ta", 0.1804, 0.1882, 0.724], ["Er", 0.789, 0.8545, 0.2441], ["Ta", 0.7253, 0.3065, 0.292], ["O", 0.4596, 0.5987, 0.7769], ["O", 0.8748, 0.0186, 0.317], ["Ta", 0.4236, 0.5633, 0.9554], ["O", 0.0422, 0.0897, 0.7118], ["O", 0.0844, 0.3039, 0.257], ["Ta", 0.6218, 0.3244, 0.9233], ["O", 0.6785, 0.42, 0.4008], ["O", 0.0448, 0.6611, 0.4979], ["O", 0.7795, 0.25, 0.6094], ["O", 0.221, 0.2473, 0.5785], ["O", 0.9878, 0.8033, 0.1229], ["O", 0.7855, 0.3799, 0.9528], ["Ta", 0.6473, 0.9828, 0.9627], ["O", 0.1549, 0.5844, 0.1784], ["Ta", 0.1737, 0.5551, 0.5392], ["Ta", 0.7663, 0.5669, 0.7641], ["O", 0.1543, 0.6247, 0.6951], ["O", 0.3157, 0.4737, 0.6159], ["O", 0.4369, 0.6467, 0.1084], ["O", 0.6549, 0.6937, 0.7215], ["O", 0.3405, 0.2037, 0.3722], ["O", 0.2623, 0.6186, 0.4152], ["Ta", 0.5941, 0.9009, 0.4724], ["Ta", 0.1914, 0.2818, 0.4053], ["O", 0.0679, 0.411, 0.02], ["Er", 0.401, 0.8476, 0.0918], ["Ta", 0.7395, 0.5578, 0.0739], ["Ta", 0.5135, 0.7672, 0.766], ["O", 0.0926, 0.1456, 0.4051], ["O", 0.7724, 0.6305, 0.9186], ["Ta", 0.1157, 0.9397, 0.0745], ["O", 0.3213, 0.8043, 0.7404], ["O", 0.7527, 0.8617, 0.4726], ["Ta", 0.8849, 0.7432, 0.5112], ["Ta", 0.0439, 0.6565, 0.0691], ["Ta", 0.1882, 0.381, 0.141], ["Ta", 0.3421, 0.5838, 0.2413], ["O", 0.5876, 0.4947, 0.9926], ["O", 0.6072, 0.2076, 0.8015], ["O", 0.4828, 0.0369, 0.951], ["O", 0.0195, 0.0917, 0.1323], ["O", 0.3338, 0.4649, 0.0889], ["O", 0.4545, 0.7429, 0.9276], ["O", 0.4108, 0.9819, 0.4521], ["O", 0.8424, 0.2122, 0.1632], ["O", 0.6033, 0.8945, 0.8253], ["O", 0.9098, 0.8679, 0.638], ["O", 0.2661, 0.5908, 0.9073], ["O", 0.0377, 0.6487, 0.9045], ["O", 0.8526, 0.6302, 0.6356], ["Ta", 0.3673, 0.1498, 0.9981], ["Ta", 0.4657, 0.4488, 0.6816], ["O", 0.4962, 0.2608, 0.023], ["Ta", 0.8738, 0.1048, 0.0255], ["O", 0.6141, 0.0499, 0.5655], ["O", 0.5902, 0.2059, 0.3068], ["O", 0.4897, 0.8453, 0.6105], ["O", 0.3177, 0.7521, 0.2506], ["O", 0.5126, 0.3088, 0.5935], ["O", 0.9092, 0.5653, 0.104], ["O", 0.9435, 0.7953, 0.3584], ["O", 0.0858, 0.854, 0.7921], ["O", 0.6539, 0.4395, 0.7606], ["O", 0.7, 0.1534, 0.9938], ["O", 0.001, 0.9895, 0.9479], ["O", 0.8072, 0.9993, 0.8486], ["O", 0.7146, 0.4191, 0.1719], ["O", 0.2585, 0.0049, 0.0136], ["Ta", 0.1804, 0.7182, 0.8265], ["Ta", 0.6126, 0.5828, 0.4201], ["O", 0.5568, 0.7457, 0.4112], ["O", 0.7959, 0.9626, 0.0747], ["O", 0.0938, 0.3186, 0.7894], ["O", 0.9252, 0.2058, 0.8988], ["Ta", 0.3239, 0.9155, 0.5976], ["O", 0.1867, 0.7864, 0.0127], ["Ta", 0.4613, 0.0954, 0.3237], ["Ta", 0.961, 0.15, 0.292], ["O", 0.8636, 0.2641, 0.3756], ["Er", 0.1419, 0.7821, 0.3507], ["O", 0.5925, 0.885, 0.0825], ["O", 0.5966, 0.9721, 0.3208], ["O", 0.2526, 0.2377, 0.097], ["O", 0.7058, 0.6787, 0.1732], ["Ta", 0.9644, 0.3662, 0.8922], ["O", 0.5519, 0.5498, 0.5674], ["O", 0.109, 0.4147, 0.4828], ["O", 0.1607, 0.9346, 0.2306], ["Ta", 0.6358, 0.2, 0.6367], ["O", 0.2938, 0.1955, 0.8548]]}, "structure_after_r2scan": {"lattice_angstrom": [[11.021, -0.077, 0.119], [-0.077, 11.488, -0.051], [0.119, -0.051, 11.254]], "sites_fractional": [["O", 0.4895, 0.5413, 0.3015], ["O", 0.1974, 0.8513, 0.5094], ["O", 0.2633, 0.4126, 0.2915], ["O", 0.7748, 0.6429, 0.4494], ["Ta", 0.959, 0.9613, 0.7722], ["O", 0.2741, 0.0419, 0.6707], ["O", 0.443, 0.4056, 0.844], ["O", 0.4161, 0.0611, 0.1705], ["O", 0.9087, 0.4666, 0.7797], ["Ta", 0.1863, 0.1875, 0.7227], ["Er", 0.7993, 0.8539, 0.2487], ["Ta", 0.7248, 0.3121, 0.292], ["O", 0.4467, 0.6013, 0.7715], ["O", 0.8676, 0.018, 0.3257], ["Ta", 0.4117, 0.5685, 0.9489], ["O", 0.0417, 0.0955, 0.716], ["O", 0.0845, 0.2939, 0.2564], ["Ta", 0.6091, 0.348, 0.9114], ["O", 0.6811, 0.4306, 0.3939], ["O", 0.0431, 0.6556, 0.4922], ["O", 0.7838, 0.2524, 0.6058], ["O", 0.2269, 0.2498, 0.5781], ["O", 0.9856, 0.803, 0.1256], ["O", 0.7751, 0.383, 0.9487], ["Ta", 0.6528, 0.9656, 0.9684], ["O", 0.1522, 0.603, 0.1862], ["Ta", 0.1697, 0.5518, 0.5369], ["Ta", 0.7747, 0.5783, 0.771], ["O", 0.1565, 0.6239, 0.6927], ["O", 0.3131, 0.4707, 0.6107], ["O", 0.4277, 0.6496, 0.1008], ["O", 0.6524, 0.6888, 0.718], ["O", 0.3388, 0.2012, 0.3669], ["O", 0.2653, 0.6112, 0.4138], ["Ta", 0.5979, 0.9076, 0.4704], ["Ta", 0.1905, 0.2811, 0.4061], ["O", 0.0635, 0.4116, 0.0226], ["Er", 0.3909, 0.841, 0.0947], ["Ta", 0.7341, 0.5605, 0.0823], ["Ta", 0.5098, 0.7662, 0.7605], ["O", 0.0878, 0.1476, 0.4124], ["O", 0.7677, 0.6371, 0.9268], ["Ta", 0.1155, 0.9389, 0.0781], ["O", 0.3177, 0.8058, 0.7345], ["O", 0.7565, 0.8621, 0.4731], ["Ta", 0.8907, 0.7501, 0.517], ["Ta", 0.0459, 0.6611, 0.0675], ["Ta", 0.1876, 0.3702, 0.1366], ["Ta", 0.341, 0.5817, 0.2388], ["O", 0.5794, 0.5065, 0.9962], ["O", 0.6232, 0.2179, 0.8057], ["O", 0.4917, 0.0338, 0.9454], ["O", 0.0188, 0.0769, 0.1451], ["O", 0.3276, 0.4668, 0.0874], ["O", 0.4398, 0.7436, 0.9215], ["O", 0.4109, 0.9827, 0.4491], ["O", 0.8451, 0.2085, 0.1668], ["O", 0.6038, 0.884, 0.8262], ["O", 0.9174, 0.8822, 0.6312], ["O", 0.2476, 0.5886, 0.9146], ["O", 0.0277, 0.6562, 0.9021], ["O", 0.8756, 0.6571, 0.6626], ["Ta", 0.3762, 0.1416, 0.9931], ["Ta", 0.4656, 0.455, 0.6735], ["O", 0.4995, 0.2622, 0.0153], ["Ta", 0.8723, 0.0982, 0.0321], ["O", 0.6175, 0.0523, 0.5665], ["O", 0.5891, 0.2103, 0.3101], ["O", 0.4912, 0.8476, 0.6068], ["O", 0.3299, 0.7487, 0.2581], ["O", 0.5166, 0.3111, 0.5999], ["O", 0.907, 0.5703, 0.1032], ["O", 0.9491, 0.7977, 0.361], ["O", 0.0841, 0.8509, 0.7905], ["O", 0.6502, 0.456, 0.7575], ["O", 0.7016, 0.1242, 0.0076], ["O", 0.0079, 0.9955, 0.948], ["O", 0.808, 0.9878, 0.8505], ["O", 0.7188, 0.4176, 0.1661], ["O", 0.261, 0.0029, 0.013], ["Ta", 0.1774, 0.7182, 0.8241], ["Ta", 0.614, 0.5929, 0.4113], ["O", 0.5634, 0.7513, 0.4061], ["O", 0.8031, 0.9471, 0.0787], ["O", 0.0977, 0.3149, 0.7937], ["O", 0.9211, 0.2078, 0.9117], ["Ta", 0.321, 0.9121, 0.5912], ["O", 0.187, 0.7883, 0.0085], ["Ta", 0.4627, 0.0946, 0.3199], ["Ta", 0.9558, 0.1477, 0.2999], ["O", 0.8591, 0.2656, 0.3781], ["Er", 0.1471, 0.7691, 0.3446], ["O", 0.5841, 0.8715, 0.0847], ["O", 0.6021, 0.9767, 0.3193], ["O", 0.2526, 0.2346, 0.0862], ["O", 0.7048, 0.6685, 0.1987], ["Ta", 0.9639, 0.3637, 0.8919], ["O", 0.5429, 0.5552, 0.5555], ["O", 0.1053, 0.411, 0.4839], ["O", 0.176, 0.9204, 0.2276], ["Ta", 0.6392, 0.2013, 0.6389], ["O", 0.3044, 0.186, 0.8485]]}, "run_times": ["r²SCAN and HSE06 on the channel's crystal in our DFT code (4 atoms): 11 s on 16 vCPUs (Intel Xeon).", "melt, quench and vibrations of the glass with PET-MAD, 6 runs (102 atoms): 1,418 to 2,012 s each on 4 vCPUs (AMD EPYC).", "r²SCAN relaxation of the glass in our DFT code, 6 runs (102 atoms): 245 to 783 s each on 16 vCPUs (AMD EPYC, Intel Xeon).", "levels of the glass in our DFT code, once with HSE06 and twice with dielectric-dependent PBE0, 6 runs (102 atoms): 231 to 767 s each on 16 vCPUs (AMD EPYC, Intel Xeon).", "melt and quench of the insulator on the channel with PET-MAD, 10 runs (279 atoms): 890 to 1,611 s each on 16 vCPUs (AMD EPYC, Intel Xeon).", "r²SCAN relaxation of the stack in our DFT code, 10 runs (369 atoms): 392 to 779 s each on 16 vCPUs (AMD EPYC, Intel Xeon)."]}